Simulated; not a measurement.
{"formula": "BaCaAg2As2", "space_group": "P-3m1", "property": "relaxed structure and formation energy", "method": {"name": "r²SCAN+rVV10", "program": "dft", "known_error": "On compounds with a large volume per atom in our tests, it missed measured formation enthalpies by 0.06 eV per atom and volumes by 1.7% on average. Its competing phases and elements may have used any of our builds. Put on one zero, their energies agreed within 0.13 meV per atom in nine of ten, but about one magnetic run in fifty ended in another state."}, "notes": ["A learned potential took the relaxation's first steps, and DFT finished it. No distortion of lower symmetry was looked for, except any that an order of spins or orbitals brings, so the crystal may be unstable against one.", "The hull is built from a list of measured and predicted phases of these elements, in the same method. Most of those were relaxed by a learned potential and then loosely by DFT, which in a few left the potential's cell as it was.", "In our tests the cohesive energies of 22 transition metals missed by 0.4 eV per atom on average, and a compound carries its elements' errors in proportion.", "The formation energy is relative to bcc Ba, fcc Ca, fcc Ag and grey As.", "Our list of phases has no other structure of this formula, so none was compared."], "caution": "Some of these results are doubtful; see the notes after them.", "values": {"formation_energy_eV_per_atom": -0.909, "energy_above_hull_meV_per_atom": 18, "cohesive_energy_eV_per_atom": 3.73, "band_gap_eV": 0.31, "gap_is_direct": true, "least_direct_gap_eV": 0.31, "density_g_per_cm3": 6.16, "volume_Å3_per_atom": 24.4, "magnetic_order": "none", "dimensions_of_bonding": 3, "is_polar": false, "nearest_neighbours_Å": {"Ag–As": 2.62, "Ca–Ag": 3.14, "Ba–As": 3.43}, "neighbours": {"Ba": "6 As at 3.43 Å [BaAs₆ octahedron, angles 83 to 97°]", "Ca": "6 Ag at 3.14 Å and 6 As at 3.23 Å [CaAs₆ octahedron]", "Ag": "3 As at 2.62 Å and 3 Ca at 3.14 Å [AgAs₃ trigonal plane]", "As": "3 Ag at 2.62 Å, 3 Ca at 3.23 Å and 3 Ba at 3.43 Å"}, "shortest_distances_of_other_pairs_Å": {"Ba–Ag": 3.54}, "lowest_mixture_of_other_formulas": [{"formula": "BaAgAs", "space_group": "P6_3/mmc", "share_of_atoms": 0.5, "formation_energy_eV_per_atom": -0.948, "structure_is_from": "the Materials Project"}, {"formula": "CaAgAs", "space_group": "P-62m", "share_of_atoms": 0.5, "formation_energy_eV_per_atom": -0.907, "structure_is_from": "the Materials Project"}], "energy_above_that_mixture_meV_per_atom": 18}, "structure": {"cell": {"a": 4.533, "c": 8.227}, "sites": [["Ba", "1a", 0, 0, 0], ["Ca", "1b", 0, 0, 0.5], ["Ag", "2d", "1/3", "2/3", 0.2897], ["As", "2d", "1/3", "2/3", 0.7307]], "relaxed_in": "r²SCAN+rVV10", "before_relaxation": {"source": "a calculated one from the Alexandria database", "space_group": "P-3m1", "cell": {"a": 4.589, "c": 8.378}, "sites": [["Ba", "1a", 0, 0, 0], ["Ca", "1b", 0, 0, 0.5], ["Ag", "2d", "1/3", "2/3", 0.2902], ["As", "2d", "1/3", "2/3", 0.7311]]}}, "notes_on_the_results": {"notes": ["With a gap as narrow as this crystal's, r²SCAN+rVV10 can put the wrong valley lowest, as it does in Ge.", "Through its 6 As, Ba shares faces with 2 Ca, edges with 6 Ba and 6 Ag, and corners with 12 Ca and 6 Ag. Through its 6 As, Ca shares faces with 2 Ba, edges with 6 Ca and 6 Ag, and corners with 12 Ba and 6 Ag. Through its 3 As, Ag shares edges with 3 Ba and 3 Ca, and corners with 3 Ba, 3 Ca and 6 Ag (Ag–As–Ag 120°).", "No moments survive from a start with parallel spins.", "The band gap is direct, at Γ.", "In r²SCAN+rVV10, a gap as narrow as this crystal's is often half the real one, or less."]}, "run_times": {"relaxation_and_ground_state": ["The learned potential PET-MAD, first guess at the structure, which DFT may not use (6 atoms): 12 s on 4 vCPUs (AMD EPYC).", "r²SCAN+rVV10 single point, 5 runs (6 atoms): from 7 s (108 k-points, light settings) to 13 s (384 k-points) on 4 vCPUs (AMD EPYC), summing to 50 s.", "r²SCAN+rVV10 relaxation (6 atoms, 196 k-points, 5 steps): 13 s on 4 vCPUs (AMD EPYC).", "r²SCAN+rVV10 single point with band energies, 2 runs (6 atoms, 196 k-points): 11 s (bands at 25 k-points) and 18 s (bands at 117 k-points) on 4 vCPUs (AMD EPYC).", "Together these used 6.9 vCPU-minutes."]}}